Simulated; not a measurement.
{"formula": "Cd2SnSiP4", "space_group": "I-4", "property": "Seebeck coefficient against doping and temperature", "of": {"carriers": "holes"}, "method": {"name": "Boltzmann equation at a constant relaxation time, on r²SCAN's bands with spin–orbit coupling", "program": "The DFT code and BoltzTraP2 26.3.1"}, "notes": ["BoltzTraP2 interpolated the bands from 360 k-points that symmetry leaves distinct, and misses further points near the edges by about 1 meV.", "Each mass is that of one parabolic band with as many holes and the same conductivity or Seebeck coefficient.", "The values without an axis are for grains of all orientations side by side.", "While one sign of carrier conducts, the coefficient depends on how the relaxation time changes with energy, and not on its length. The second set of values has scattering in proportion to the density of states, which in doped crystals missed measurements by more, nearly always falling short, and sometimes had the wrong sign.", "The highest power factor is sought among the dopings of 10¹⁷ to 10²¹ per cm³ that give the coefficient the carriers' own sign, and leave the Fermi level within 0.5 eV of the gap.", "Doping only moves the Fermi level in the static crystal's bands, which is crude at 10²¹ per cm³. Phonon drag and polarons are left out, and whether the crystal can be so doped or so heated isn't calculated.", "The remaining notes are on the crystal's structure and ground state.", "The gap in r²SCAN is typically 20 to 30% too narrow, by our tests."], "caution": "Some of these results are doubtful; see the notes after them.", "structure": {"cell": {"a": 5.81, "c": 11.054}, "sites": [["Cd", "2a", 0, 0, 0], ["Cd", "2c", 0, 0.5, 0.25], ["Sn", "2b", 0, 0, 0.5], ["Si", "2d", 0, 0.5, 0.75], ["P", "8g", 0.2231, 0.2709, 0.6338]], "relaxed_in": "r²SCAN", "starting_structure": "a calculated one, made by putting other elements into a structure from the Materials Project or the Crystallography Open Database and relaxing it with the learned potential PET-OMat"}, "values": {"net_doping_per_cm3": [1e+18, 1e+19, 1e+20, 1e+21], "seebeck_coefficient_microvolt_per_K": {"300 K": [558, 364, 190, 70], "600 K": [677, 479, 287, 124], "900 K": [737, 539, 343, 161]}, "seebeck_coefficient_with_scattering_by_density_of_states_microvolt_per_K": {"300 K": [417, 232, 106, 18], "600 K": [568, 372, 191, 53], "900 K": [643, 447, 255, 92]}, "seebeck_coefficient_by_axis_microvolt_per_K": {"a": {"300 K": [565, 370, 190, 72], "600 K": [679, 481, 289, 126], "900 K": [739, 541, 344, 162]}, "c": {"300 K": [545, 354, 189, 67], "600 K": [674, 476, 284, 121], "900 K": [734, 536, 340, 158]}}, "conductivity_over_relaxation_time_1e18_per_ohm_m_s": {"300 K": [0.047, 0.47, 4.6, 39], "600 K": [0.041, 0.41, 4.1, 35], "900 K": [0.035, 0.35, 3.4, 30]}, "conductivity_over_relaxation_time_by_axis_1e18_per_ohm_m_s": {"a": {"300 K": [0.043, 0.43, 4.4, 37], "600 K": [0.039, 0.39, 3.9, 33], "900 K": [0.033, 0.33, 3.3, 29]}, "c": {"300 K": [0.054, 0.53, 5.0, 43], "600 K": [0.046, 0.45, 4.4, 37], "900 K": [0.038, 0.38, 3.7, 32]}}, "undoped_seebeck_coefficient_microvolt_per_K": {"900 K": -390}, "undoped_seebeck_coefficient_with_scattering_by_density_of_states_microvolt_per_K": {"900 K": -830}, "undoped_seebeck_coefficient_by_axis_microvolt_per_K": {"a": {"900 K": -446}, "c": {"900 K": -262}}, "undoped_conductivity_over_relaxation_time_1e18_per_ohm_m_s": {"900 K": 0.00047}, "undoped_conductivity_over_relaxation_time_by_axis_1e18_per_ohm_m_s": {"a": {"900 K": 0.00049}, "c": {"900 K": 0.00042}}, "undoped_carriers_of_each_sign_per_cm3": {"900 K": 4000000000000000.0}, "fermi_level_below_the_valence_band_top_eV": {"300 K": [-0.08, -0.02, 0.05, 0.19], "600 K": [-0.25, -0.13, 0.0, 0.16], "900 K": [-0.45, -0.27, -0.09, 0.13]}, "conductivity_mass_in_electron_masses": {"300 K": [0.6, 0.6, 0.61, 0.73], "600 K": [0.68, 0.68, 0.7, 0.81], "900 K": [0.81, 0.81, 0.83, 0.95]}, "seebeck_mass_in_electron_masses": {"300 K": [1.6, 1.7, 1.9, 2.4], "600 K": [2.1, 2.1, 2.1, 2.4], "900 K": [2.2, 2.2, 2.2, 2.3]}, "highest_power_factor_over_relaxation_time_1e10_W_per_m_K2_s": {"300 K": 20, "600 K": 54, "900 K": 77}, "doping_at_that_power_factor_per_cm3": {"300 K": 4e+20, "600 K": 7e+20, "900 K": 9e+20}, "seebeck_coefficient_at_that_power_factor_microvolt_per_K": {"300 K": 110, "600 K": 143, "900 K": 167}, "gap_of_these_bands_eV": 1.57}, "ground_state": {"method": "r²SCAN", "program": "dft", "energy_above_hull_meV_per_atom": 4, "magnetic_order": "none"}, "notes_on_the_results": {"notes": ["The bands have a gap of 1.57 eV, against a gap of 1.58 eV without spin–orbit coupling.", "Within 0.3 eV of their top, the valence bands have maxima at Γ (one valley), at Γ (one valley, 0.08 eV lower), at Γ (one valley, 0.14 eV lower), at a point near k = (0.03, 0.57, 0.01) (4 valleys, with one spin, 0.20 eV lower) and further off at other points. Here k is in the reciprocal axes of the conventional cell. Valleys with a barrier of under 15 meV between them count as one. Where the coupling parts the spins, a valley that is named for a point may lie beside it.", "The undoped values hang on the gap, and the coefficient above all on the assumption that electrons and holes have the same relaxation time. At 900 K they hold only for a perfect crystal, since a real one's defects can outnumber so few carriers. At 900 K the coefficient can be tens of μV/K off, since the sums count no state over 18 kT from the Fermi level. At 300 and 600 K the gap is too wide for the sums to give them."], "on_the_method": {"known_error": "In our only tests with gaps over 1 eV in r²SCAN, on three oxides and TiCoSb, whose gaps reach 2.2 eV, it fell short of all 14 measured coefficients, typically by a third."}}, "run_times": {"this_property": ["r²SCAN+SOC single point with band energies, 4 runs (8 atoms, 4×4×4 k-mesh): from 10 s (bands at 24 k-points) to 38 s (bands at 204 k-points) on 16 vCPUs (AMD EPYC), summing to 95 s.", "BoltzTraP2, band interpolation and Boltzmann transport (8 atoms, 16 bands, 360 irreducible k-points): 22 s on 4 vCPUs (AMD EPYC).", "BoltzTraP2, band interpolation and search for valleys (8 atoms, 16 bands, 360 irreducible k-points): 20 s on 4 vCPUs (AMD EPYC).", "Together these used 28 vCPU-minutes."]}}